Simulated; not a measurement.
{"material": "amorphous Si₅₄Al₂₈Zr₁₈ oxide", "family": "silicate glasses and oxynitrides", "design": {"base": "Si", "second": "Al", "second_percent": 28, "third": "Zr", "third_percent": 18, "fourth": null, "fourth_percent": 0, "nitrogen": 0}, "nominal_atomic_percent": {"Al": 9.79, "O": 65.03, "Si": 18.88, "Zr": 6.29}, "method": "One cell of this glass, which learned potentials quenched from the melt and DFT then relaxed. One cell's values scatter about the glass's. Springs kept the hot anions from pairing. So fast a quench leaves more disorder than a real glass has, and the composition may really crystallise or unmix. VASP then calculated the cells in r²SCAN+rVV10 at one k-point, without spin. A cell counts as relaxed if no force is over 0.15 eV/Å. A learned potential proposes how the ions follow a strain or a field, and directions in which it slides are pinned. That can leave one cell's modulus a fifth too high. The moduli are Voigt's averages, an upper bound. Neighbours are counted within 1.32 times the cation's usual distance to its three nearest anions, and their means are over the cations. The mean bond length averages each kind of bond's median. The formation energy is from the elements' crystals and molecules, whose runs had their own cutoff and k-meshes, with no correction. The electrons' responses are plain r²SCAN's. The spectrum is of independent electrons on a finer mesh, with the empty bands raised by HSE06's shift. Tauc's line is fitted where α is 30,000 to 200,000 per cm, and no gap is given where it ends well below the cells' lowest transitions. The index is at 633 nm, from ε∞ in a finite field, with that spectrum's dispersion.", "check_against_measurements": {"summary": "Against measurements on dense films and bulk glasses of oxides and oxynitrides, this method's mean error, and its root-mean-square error in a change, were: density 1% low and 5% (45 cases); Young's modulus 18% low and 21% (29 cases); index 1% high and 3% (34 cases); dielectric constant κ 3% low and 37% (76 cases); Tauc gap 13% low and 23% (31 cases, and 1 with no value). Over amorphous materials of all sorts, they were 1% high and 2% for 50 bond lengths, and 1% high and 13% for 53 coordination numbers. No formation energy or thermal conductivity was compared.", "properties": {"density": {"bar": "met", "least_change_taken_as_resolved": "12%"}, "Young's modulus": {"bar": "missed, with an error in a change of 21% (23% among films), against a bar of 11% and 64% for predicting no change", "least_change_taken_as_resolved": "26%"}, "refractive index": {"bar": "missed, with an error in a change of 4.1% among films, against a bar of 3.5% and 19% for predicting no change", "least_change_taken_as_resolved": "7%"}, "dielectric constant κ": {"bar": "missed, with an error in a change of 37% (45% among films), against a bar of 15% and 90% for predicting no change", "least_change_taken_as_resolved": "45%"}, "Tauc gap": {"bar": "missed, with an error in a change of 23%, against a bar of 9% and 39% for predicting no change", "least_change_taken_as_resolved": "26%"}, "mean bond length": {"bar": "missed, with an error in a change of 2.7% among films, against a bar of 2% and 22% for predicting no change", "least_change_taken_as_resolved": "4%"}, "mean coordination number": {"bar": "missed, with an error in a change of 13% (15% among films), against a bar of 10% and 69% for predicting no change", "least_change_taken_as_resolved": "17%"}}}, "atoms_in_the_cell": {"Al": 10, "O": 65, "Si": 19, "Zr": 6}, "density_g_per_cm3": 2.841, "youngs_modulus_gpa": 64.545, "mean_coordination": 4.343, "mean_bond_length_angstrom": 1.765, "formation_energy_ev_per_atom": -3.104, "static_dielectric_constant": 5.977, "refractive_index": 1.603, "tauc_gap_ev": 5.934, "bulk_modulus_gpa": 37.773, "shear_modulus_gpa": 26.557, "electronic_dielectric_constant": 2.526, "hse06_gap_between_levels_at_gamma_ev": 5.73, "failures": [], "structure_from_the_learned_potential": {"cubic_cell_side_angstrom": 11.313, "positions_angstrom": {"Al": [[1.039, 10.997, 6.461], [3.949, 4.239, 10.007], [2.768, 2.275, 0.727], [4.802, 5.378, 7.696], [5.858, 8.979, 0.736], [2.441, 1.782, 6.216], [0.898, 6.724, 5.974], [11.185, 5.427, 8.788], [3.741, 2.258, 3.51], [3.568, 5.042, 2.033]], "O": [[2.646, 5.082, 3.629], [4.974, 1.307, 9.323], [6.518, 7.997, 1.999], [4.901, 9.977, 7.424], [0.83, 7.718, 0.949], [5.978, 1.984, 6.897], [0.78, 10.237, 7.997], [0.45, 3.564, 3.34], [3.414, 0.678, 2.829], [5.676, 6.416, 8.986], [5.138, 10.267, 1.647], [2.786, 3.144, 10.557], [7.355, 6.324, 10.941], [11.21, 3.701, 8.371], [7.318, 8.528, 8.286], [2.402, 5.601, 0.896], [10.941, 7.754, 5.498], [6.788, 9.172, 5.754], [9.604, 2.39, 10.453], [5.151, 3.808, 8.659], [9.283, 9.399, 6.674], [5.746, 0.244, 4.894], [7.076, 9.375, 10.829], [3.67, 0.723, 0.322], [5.748, 6.17, 6.325], [10.299, 3.762, 1.29], [7.76, 4.547, 5.788], [10.108, 1.517, 2.91], [7.031, 6.46, 4.076], [3.603, 3.227, 2.001], [8.683, 10.668, 1.191], [3.257, 5.408, 8.904], [0.721, 1.611, 6.762], [2.39, 7.453, 5.445], [0.099, 10.093, 1.827], [1.063, 9.813, 10.651], [9.699, 6.274, 8.868], [7.717, 2.06, 4.993], [0.851, 5.022, 5.517], [1.064, 6.466, 7.839], [4.794, 6.044, 2.837], [0.421, 5.361, 10.544], [8.233, 7.045, 6.365], [9.358, 9.442, 4.01], [9.526, 8.818, 10.653], [2.521, 0.294, 9.336], [1.081, 2.016, 0.896], [2.663, 0.07, 5.893], [9.974, 3.135, 6.021], [2.605, 9.773, 1.434], [0.023, 0.731, 9.819], [9.698, 1.493, 7.969], [11.291, 10.435, 5.244], [2.037, 7.32, 10.128], [5.067, 7.732, 11.004], [9.153, 3.836, 3.658], [4.912, 8.102, 4.257], [8.737, 11.217, 9.884], [4.547, 10.104, 10.16], [5.154, 2.671, 4.401], [3.535, 7.803, 8.039], [2.426, 2.767, 4.72], [3.414, 2.358, 7.46], [3.635, 5.023, 6.41], [4.936, 5.034, 11.239]], "Si": [[8.653, 3.38, 5.117], [10.748, 2.536, 7.293], [1.082, 10.857, 9.436], [10.312, 3.117, 2.768], [4.885, 2.302, 8.025], [10.252, 9.19, 5.347], [9.756, 1.091, 9.536], [5.896, 7.233, 3.213], [1.127, 9.333, 0.878], [8.539, 10.072, 11.025], [5.772, 6.293, 10.649], [3.962, 0.266, 10.019], [7.215, 6.048, 5.624], [2.469, 6.806, 8.677], [7.897, 8.595, 6.732], [6.152, 1.76, 5.282], [1.393, 6.485, 0.047], [1.505, 4.15, 4.36], [3.709, 10.932, 1.657]], "Zr": [[3.821, 6.278, 4.971], [9.895, 10.857, 2.73], [5.182, 8.689, 8.873], [8.457, 7.446, 9.721], [0.021, 3.166, 11.07], [4.981, 9.893, 5.498]]}}, "structure_relaxed_by_dft": {"cubic_cell_side_angstrom": 11.179, "positions_angstrom": {"Al": [[1.087, 10.742, 6.399], [3.855, 4.203, 9.988], [2.653, 2.265, 0.779], [4.709, 5.385, 7.676], [5.771, 8.897, 0.809], [2.477, 1.683, 6.115], [0.828, 6.668, 5.852], [11.142, 5.253, 8.615], [3.785, 2.29, 3.498], [3.671, 5.023, 1.932]], "O": [[2.663, 5.031, 3.536], [4.941, 1.296, 9.302], [6.529, 7.966, 2.045], [4.806, 9.993, 7.444], [0.802, 7.614, 0.977], [6.071, 2.057, 6.92], [0.844, 10.008, 7.95], [0.496, 3.454, 3.199], [3.389, 0.69, 2.915], [5.748, 6.376, 8.957], [5.144, 10.224, 1.726], [2.661, 3.104, 10.453], [7.331, 6.19, 10.869], [0.048, 3.508, 8.268], [7.143, 8.639, 8.224], [2.452, 5.584, 0.837], [10.649, 7.607, 5.417], [6.593, 9.116, 5.68], [9.35, 2.326, 10.247], [5.064, 3.806, 8.644], [9.121, 9.403, 6.556], [5.616, 0.334, 4.945], [6.773, 9.344, 10.619], [3.591, 0.755, 0.405], [5.684, 5.984, 6.275], [10.196, 3.775, 1.137], [7.862, 4.555, 5.778], [9.884, 1.517, 2.712], [7.081, 6.544, 4.167], [3.6, 3.201, 1.973], [8.71, 10.297, 0.9], [3.245, 5.429, 8.925], [0.786, 1.447, 6.668], [2.293, 7.456, 5.332], [0.174, 9.966, 1.997], [0.987, 9.782, 10.645], [9.532, 5.781, 8.592], [7.708, 2.07, 4.932], [0.816, 4.98, 5.369], [1.065, 6.391, 7.7], [4.866, 5.966, 2.859], [0.474, 5.278, 10.354], [8.037, 7.029, 6.626], [9.156, 9.384, 3.923], [9.172, 8.433, 10.115], [2.426, 0.404, 9.266], [0.979, 1.91, 0.86], [2.725, 11.125, 5.816], [10.033, 3.07, 5.843], [2.641, 9.617, 1.494], [11.115, 0.734, 9.632], [9.537, 1.449, 7.742], [0.038, 10.23, 5.17], [1.956, 7.352, 9.972], [4.957, 7.596, 11.025], [9.098, 3.859, 3.547], [4.815, 8.037, 4.247], [8.565, 10.962, 9.535], [4.294, 9.971, 10.165], [5.163, 2.767, 4.424], [3.597, 7.688, 7.895], [2.428, 2.729, 4.672], [3.48, 2.268, 7.321], [3.472, 5.078, 6.432], [4.881, 4.944, 0.064]], "Si": [[8.669, 3.378, 5.019], [10.695, 2.413, 7.146], [1.041, 10.735, 9.364], [10.198, 3.106, 2.603], [4.905, 2.292, 8.0], [10.072, 9.095, 5.236], [9.519, 1.04, 9.312], [5.902, 7.211, 3.267], [1.141, 9.219, 0.973], [8.349, 9.752, 10.606], [5.74, 6.212, 10.657], [3.855, 0.307, 9.973], [7.191, 6.007, 5.676], [2.445, 6.797, 8.551], [7.708, 8.665, 6.692], [6.148, 1.82, 5.296], [1.382, 6.428, 0.016], [1.502, 4.094, 4.241], [3.689, 10.83, 1.726]], "Zr": [[3.734, 6.242, 4.924], [9.677, 10.716, 2.551], [5.153, 8.706, 8.884], [8.181, 6.969, 9.218], [11.171, 3.031, 10.796], [4.741, 9.875, 5.507]]}}, "run_times": ["melt and quench on the learned potential PET-MAD-S 1.6 (with VASP's single points, to correct its pressure), 6 runs (100 to 103 atoms): 2,897 to 7,763 s each on 4 vCPUs (AMD EPYC, Intel Xeon).", "r²SCAN+rVV10 relaxation in VASP, 6 runs (100 to 103 atoms): 280 to 912 s each on 16 vCPUs (AMD EPYC, Intel Xeon).", "r²SCAN response to a field in VASP, 4 runs (100 to 103 atoms): 1,204 to 1,927 s each on 16 vCPUs (AMD EPYC).", "r²SCAN response to a field in VASP (again, by damped steps, as the Born charges had missed their sum rule), 2 runs (100 atoms): 2,067 to 3,149 s each on 16 vCPUs (AMD EPYC).", "r²SCAN+rVV10 force constants in VASP, 4 runs (100 to 103 atoms): 554 to 741 s each on 16 vCPUs (AMD EPYC, Intel Xeon).", "r²SCAN+rVV10 elastic constants in VASP, 6 runs (100 to 103 atoms): 725 to 1,256 s each on 16 vCPUs (AMD EPYC, Intel Xeon).", "HSE06 levels in VASP, 4 runs (100 to 103 atoms): 228 to 350 s each on 16 vCPUs (AMD EPYC).", "r²SCAN optical spectrum in VASP, 4 runs (100 to 103 atoms): 592 to 1,008 s each on 16 vCPUs (AMD EPYC)."]}